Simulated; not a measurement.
{"formula": "Ga7AlP8", "space_group": "F-43m", "property": "electric field gradients and quadrupole couplings", "method": {"name": "r²SCAN", "program": "dft", "known_error": "In our tests on 74 crystals, 83 quadrupole couplings of various elements lay typically 10% from the measured ones, and within 25% four times in five, though small ones can be far off."}, "notes": ["The gradients are for atoms at rest. Vzz is the tensor's principal value of largest size. A coupling is the size of eQVzz/h, for the isotope's tabulated quadrupole moment Q (Stone, IAEA, INDC(NDS)-0833, 2021). A site's number counts its element's sites in the structure's order.", "The remaining notes are on the crystal's structure and ground state.", "The gap in r²SCAN is typically 20 to 30% too narrow, by our tests."], "values": {"sites": {"Ga1": {"Vzz_1e21_V_per_m2": 0.0}, "Ga2": {"Vzz_1e21_V_per_m2": 0.049, "asymmetry": 0.72, "Vzz_axis": "along ⟨110⟩", "isotope": "69Ga", "quadrupole_coupling_size_MHz": 0.203, "highest_NQR_line_MHz": 0.11}, "Al": {"Vzz_1e21_V_per_m2": 0.0}, "P1": {"Vzz_1e21_V_per_m2": -2.19, "asymmetry": 0.0}, "P2": {"Vzz_1e21_V_per_m2": -0.018, "asymmetry": 0.0}}}, "structure": {"cell": {"a": 10.912}, "sites": [["Ga", "4a", 0, 0, 0], ["Ga", "24g", 0.0001, 0.25, 0.25], ["Al", "4b", 0.5, 0.5, 0.5], ["P", "16e", 0.375, 0.375, 0.375], ["P", "16e", 0.875, 0.875, 0.875]], "relaxed_in": "r²SCAN", "starting_structure": "an ordered model of a disordered alloy, made by putting other elements into a structure from the Materials Project or the Crystallography Open Database and relaxing it with the learned potential PET-OMat"}, "ground_state": {"method": "r²SCAN", "program": "dft", "energy_above_hull_meV_per_atom": 2, "magnetic_order": "none"}, "notes_on_the_results": {"notes": ["By Löwdin's projections, Ga2's p orbital along the axis of Vzz holds 0.62 electrons, and the two across it 0.62 each on average. These counts move charge from anions to cations, so they compare only between sites with like neighbours, and to about 0.03 electron. In our tests an imbalance of under 0.2 electron followed the gradient poorly."]}, "run_times": {"this_property": ["r²SCAN single point with electric field gradients (16 atoms, 5×5×5 k-mesh): 9 s on 4 vCPUs (AMD EPYC).", "r²SCAN single point (16 atoms, 5×5×5 k-mesh): 13 s on 4 vCPUs (AMD EPYC).", "Together these used 88 vCPU-seconds."]}}